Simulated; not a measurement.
{"series": "Ions by the loss of X from Sb(O)X3, in the gas", "what_changes": "the ligand X", "about": "These values are gathered from the members' own records, and the series may have further members that aren't given here. A pair of members is compared in the methods that have both. The methods disagree on it if two put it in opposite orders, each by more than any stated margin, and it's otherwise too close to tell if one is within that margin. Signs are counted likewise. A percentage is null where the mean size is within the margin. Agreement between methods doesn't show that they're right.", "quantities": [{"quantity": "the threshold at 0 K of dissociative attachment, with the electron on what is lost, in eV", "methods_and_checks": ["A threshold is the least energy that an electron has to bring for the parts at rest, with no barrier or resonance calculated, and a negative one means that the step gives out energy. Single points in PySCF, in a triple-zeta basis with diffuse functions (quadruple zeta for CCSD(T)), on ωB97X-D3(BJ) structures, with a shared spin–orbit shift and, unless the value is vertical, zero-point energy. A member may never have been made. Each ion has the lowest form that any start reached. Other isomers weren't searched for, and may lie lower. Thresholds of attachment aren't checked against measurements."], "members": [{"member": "e⁻ + SbOF3 → SbOF2 + F⁻ (X = F)", "note": "ωB97M-V is 0.45 eV from CCSD(T) for this value, so the main value is unsure.", "ωB97M-V": 0.2, "PBE0-D3(BJ)": 0.24, "r²SCAN-D4": 0.36, "B2GP-PLYP-D3(BJ)": 0.39, "CCSD(T)": 0.66}, {"member": "e⁻ + SbOCl3 → SbOCl2 + Cl⁻ (X = Cl)", "ωB97M-V": -1.01, "PBE0-D3(BJ)": -0.94, "r²SCAN-D4": -0.94, "B2GP-PLYP-D3(BJ)": -0.76, "CCSD(T)": -0.67}, {"member": "e⁻ + SbOBr3 → SbOBr2 + Br⁻ (X = Br)", "ωB97M-V": -1.21, "PBE0-D3(BJ)": -1.13, "r²SCAN-D4": -1.15, "B2GP-PLYP-D3(BJ)": -0.9, "CCSD(T)": -0.93}], "agreement": {"margin": 0.05, "all methods": {"on_each_member's_sign": {"agree": 3, "disagree": 0}, "on_each_pair's_order": {"agree": 3, "disagree": 0}}, "PBE0-D3(BJ) against ωB97M-V": {"on_each_member's_sign": {"agree": 3, "disagree": 0}, "on_each_pair's_order": {"agree": 3, "disagree": 0}, "mean_difference": 0.0633, "mean_absolute_difference_as_percent_of_the_mean_size": 7.9, "mean_absolute_difference_in_changes_between_members_as_percent_of_their_mean_size": 2.8}, "r²SCAN-D4 against ωB97M-V": {"on_each_member's_sign": {"agree": 3, "disagree": 0}, "on_each_pair's_order": {"agree": 3, "disagree": 0}, "mean_difference": 0.0967, "mean_absolute_difference_as_percent_of_the_mean_size": 12.0, "mean_absolute_difference_in_changes_between_members_as_percent_of_their_mean_size": 7.1}, "B2GP-PLYP-D3(BJ) against ωB97M-V": {"on_each_member's_sign": {"agree": 3, "disagree": 0}, "on_each_pair's_order": {"agree": 3, "disagree": 0}, "mean_difference": 0.25, "mean_absolute_difference_as_percent_of_the_mean_size": 31.0, "mean_absolute_difference_in_changes_between_members_as_percent_of_their_mean_size": 8.5}, "CCSD(T) against ωB97M-V": {"on_each_member's_sign": {"agree": 3, "disagree": 0}, "on_each_pair's_order": {"agree": 3, "disagree": 0}, "mean_difference": 0.36, "mean_absolute_difference_as_percent_of_the_mean_size": 44.6, "mean_absolute_difference_in_changes_between_members_as_percent_of_their_mean_size": 12.8}}}, {"quantity": "the threshold at 0 K of dissociative ionisation, in eV", "methods_and_checks": ["A threshold is the least energy that an electron has to bring for the parts at rest, with no barrier or resonance calculated, and a negative one means that the step gives out energy. Single points in PySCF, in a triple-zeta basis with diffuse functions (quadruple zeta for CCSD(T)), on ωB97X-D3(BJ) structures, with a shared spin–orbit shift and, unless the value is vertical, zero-point energy. A member may never have been made. Each ion has the lowest form that any start reached. Other isomers weren't searched for, and may lie lower. The check that follows covers only the members that are marked as within it. On 16 measured thresholds of dissociative ionisation (of halomethanes, three hydrides and three carbonyls), ωB97M-V is off by a mean of 0.25 eV (2.1%), which passes the limit of 3% that was set beforehand, as do its trends."], "members": [{"member": "e⁻ + SbOF3 → SbOF2⁺ + F + 2 e⁻ (X = F)", "note": "The methods disagree on the spin of SbOF2⁺: the singlet is lower in r²SCAN-D4 and B2GP-PLYP-D3(BJ), by up to 0.13 eV. The relaxed SbOF2⁺ is taken as the triplet in every method. ωB97M-V is 0.47 eV from CCSD(T) for this value, so the main value is unsure.", "ωB97M-V": 14.67, "PBE0-D3(BJ)": 14.58, "r²SCAN-D4": 14.86, "B2GP-PLYP-D3(BJ)": 14.82, "CCSD(T)": 15.14}, {"member": "e⁻ + SbOCl3 → SbOCl2⁺ (rearranged) + Cl + 2 e⁻ (X = Cl)", "note": "SbOCl2⁺ has 1 new O–Cl contact at a bonding distance (1.70 Å). So this value isn't comparable with an intact ion's.", "ωB97M-V": 11.85, "PBE0-D3(BJ)": 11.91, "r²SCAN-D4": 12.03, "B2GP-PLYP-D3(BJ)": 12.02, "CCSD(T)": 12.14}, {"member": "e⁻ + SbOBr3 → SbOBr2⁺ (rearranged) + Br + 2 e⁻ (X = Br)", "note": "SbOBr2⁺ has 1 new O–Br contact at a bonding distance (1.84 Å). So this value isn't comparable with an intact ion's.", "ωB97M-V": 10.77, "PBE0-D3(BJ)": 10.94, "r²SCAN-D4": 11.05, "B2GP-PLYP-D3(BJ)": 10.99, "CCSD(T)": 11.02}], "agreement": {"margin": 0.05, "all methods": {"on_each_member's_sign": {"agree": 3, "disagree": 0}, "on_each_pair's_order": {"agree": 3, "disagree": 0}}, "PBE0-D3(BJ) against ωB97M-V": {"on_each_member's_sign": {"agree": 3, "disagree": 0}, "on_each_pair's_order": {"agree": 3, "disagree": 0}, "mean_difference": 0.0467, "mean_absolute_difference_as_percent_of_the_mean_size": 0.9, "mean_absolute_difference_in_changes_between_members_as_percent_of_their_mean_size": 6.7}, "r²SCAN-D4 against ωB97M-V": {"on_each_member's_sign": {"agree": 3, "disagree": 0}, "on_each_pair's_order": {"agree": 3, "disagree": 0}, "mean_difference": 0.217, "mean_absolute_difference_as_percent_of_the_mean_size": 1.7, "mean_absolute_difference_in_changes_between_members_as_percent_of_their_mean_size": 2.6}, "B2GP-PLYP-D3(BJ) against ωB97M-V": {"on_each_member's_sign": {"agree": 3, "disagree": 0}, "on_each_pair's_order": {"agree": 3, "disagree": 0}, "mean_difference": 0.18, "mean_absolute_difference_as_percent_of_the_mean_size": 1.4, "mean_absolute_difference_in_changes_between_members_as_percent_of_their_mean_size": 1.8}, "CCSD(T) against ωB97M-V": {"on_each_member's_sign": {"agree": 3, "disagree": 0}, "on_each_pair's_order": {"agree": 3, "disagree": 0}, "mean_difference": 0.337, "mean_absolute_difference_as_percent_of_the_mean_size": 2.7, "mean_absolute_difference_in_changes_between_members_as_percent_of_their_mean_size": 5.6}}}, {"quantity": "the threshold at 0 K of dissociative attachment, with the electron on what remains, in eV", "methods_and_checks": ["A threshold is the least energy that an electron has to bring for the parts at rest, with no barrier or resonance calculated, and a negative one means that the step gives out energy. Single points in PySCF, in a triple-zeta basis with diffuse functions (quadruple zeta for CCSD(T)), on ωB97X-D3(BJ) structures, with a shared spin–orbit shift and, unless the value is vertical, zero-point energy. A member may never have been made. Each ion has the lowest form that any start reached. Other isomers weren't searched for, and may lie lower. Thresholds of attachment aren't checked against measurements."], "members": [{"member": "e⁻ + SbOF3 → SbOF2⁻ + F (X = F)", "ωB97M-V": -0.27, "PBE0-D3(BJ)": -0.26, "r²SCAN-D4": -0.1, "B2GP-PLYP-D3(BJ)": -0.21, "CCSD(T)": 0.04}, {"member": "e⁻ + SbOCl3 → SbOCl2⁻ + Cl (X = Cl)", "ωB97M-V": -1.45, "PBE0-D3(BJ)": -1.36, "r²SCAN-D4": -1.36, "B2GP-PLYP-D3(BJ)": -1.47, "CCSD(T)": -1.33}, {"member": "e⁻ + SbOBr3 → SbOBr2⁻ + Br (X = Br)", "ωB97M-V": -2.05, "PBE0-D3(BJ)": -1.85, "r²SCAN-D4": -1.85, "B2GP-PLYP-D3(BJ)": -1.94, "CCSD(T)": -1.91}], "agreement": {"margin": 0.05, "all methods": {"on_each_member's_sign": {"agree": 2, "disagree": 0, "too_close_to_tell": 1}, "on_each_pair's_order": {"agree": 3, "disagree": 0}}, "PBE0-D3(BJ) against ωB97M-V": {"on_each_member's_sign": {"agree": 3, "disagree": 0}, "on_each_pair's_order": {"agree": 3, "disagree": 0}, "mean_difference": 0.1, "mean_absolute_difference_as_percent_of_the_mean_size": 8.0, "mean_absolute_difference_in_changes_between_members_as_percent_of_their_mean_size": 10.7}, "r²SCAN-D4 against ωB97M-V": {"on_each_member's_sign": {"agree": 3, "disagree": 0}, "on_each_pair's_order": {"agree": 3, "disagree": 0}, "mean_difference": 0.153, "mean_absolute_difference_as_percent_of_the_mean_size": 12.2, "mean_absolute_difference_in_changes_between_members_as_percent_of_their_mean_size": 6.2}, "B2GP-PLYP-D3(BJ) against ωB97M-V": {"on_each_member's_sign": {"agree": 3, "disagree": 0}, "on_each_pair's_order": {"agree": 3, "disagree": 0}, "mean_difference": 0.05, "mean_absolute_difference_as_percent_of_the_mean_size": 5.0, "mean_absolute_difference_in_changes_between_members_as_percent_of_their_mean_size": 7.3}, "CCSD(T) against ωB97M-V": {"on_each_member's_sign": {"agree": 2, "disagree": 0, "too_close_to_tell": 1}, "on_each_pair's_order": {"agree": 3, "disagree": 0}, "mean_difference": 0.19, "mean_absolute_difference_as_percent_of_the_mean_size": 15.1, "mean_absolute_difference_in_changes_between_members_as_percent_of_their_mean_size": 10.7}}}]}